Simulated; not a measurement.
{"formula": "La2Rh4Sb3", "space_group": "Cmce", "property": "relaxed structure and formation energy", "method": {"name": "r²SCAN", "program": "dft", "known_error": "On compounds other than oxides and halides in our tests, it missed measured formation enthalpies by 0.06 eV per atom and volumes by 1.6% on average. Its competing phases and elements may have used any of our builds. Put on one zero, their energies agreed within 0.13 meV per atom in nine of ten, but about one magnetic run in fifty ended in another state."}, "notes": ["A learned potential took the relaxation's first steps, and DFT finished it. No distortion of lower symmetry was looked for, except any that an order of spins or orbitals brings, so the crystal may be unstable against one.", "The values with spin–orbit coupling rest on a further run, with no atom moved. All the others leave it out.", "The hull is built from a list of measured and predicted phases of these elements, in the same method. Most of those were relaxed by a learned potential and then loosely by DFT, which in a few left the potential's cell as it was.", "In our tests the cohesive energies of 22 transition metals missed by 0.4 eV per atom on average, and a compound carries its elements' errors in proportion.", "The states at the Fermi level are averaged over about 0.1 eV.", "A label such as Rh1 counts that element's sites, in the structure's order.", "The formation energy is relative to double hcp La, fcc Rh and rhombohedral Sb.", "Our list of phases has no other structure of this formula, so none was compared."], "values": {"formation_energy_eV_per_atom": -0.87, "energy_above_hull_meV_per_atom": 44, "cohesive_energy_eV_per_atom": 5.01, "band_gap_eV": 0.0, "states_at_fermi_level_per_eV_per_atom": 0.62, "unenhanced_sommerfeld_coefficient_mJ_per_K2_per_mol_of_atoms": 1.45, "density_g_per_cm3": 9.43, "volume_Å3_per_atom": 20.63, "magnetic_order": "none", "formation_energy_with_spin_orbit_eV_per_atom": -0.865, "band_gap_with_spin_orbit_eV": 0.0, "states_at_fermi_level_with_spin_orbit_per_eV_per_atom": 0.62, "dimensions_of_bonding": 3, "is_polar": false, "nearest_neighbours_Å": {"Rh–Sb": 2.67, "La–Rh": 2.92}, "neighbours": {"La": "8 Rh at 2.92 to 3.70 Å, 7 Sb at 3.25 to 3.62 Å and 3 La (1 at 3.52 and 2 at 4.02 Å)", "Rh1": "3 Sb (1 at 2.67 and 2 at 2.69 Å), 4 La (2 at 2.92 and 2 at 3.49 Å) and 4 Rh (2 at 2.97 and 2 at 3.12 Å)", "Rh2": "5 Sb (2 at 2.72, 2 at 2.74 and 1 at 2.79 Å), 2 Rh at 2.97 Å and 3 La (1 at 3.21 and 2 at 3.35 Å)", "Sb1": "6 Rh (4 at 2.69 and 2 at 2.79 Å) and 6 La (2 at 3.53 and 4 at 3.58 Å) [icosahedron]", "Sb2": "5 Rh (1 at 2.67, 2 at 2.72 and 2 at 2.74 Å), 2 Sb at 3.12 Å and 4 La (2 at 3.25 and 2 at 3.62 Å)"}, "lowest_mixture_of_other_formulas": [{"formula": "LaRh3Sb2", "space_group": "C2/m", "share_of_atoms": 0.667, "formation_energy_eV_per_atom": -0.821, "structure_is_from": "Alexandria"}, {"formula": "LaRhSb", "space_group": "Pnma", "share_of_atoms": 0.333, "formation_energy_eV_per_atom": -1.1, "structure_is_from": "the Materials Project"}], "energy_above_that_mixture_meV_per_atom": 44}, "structure": {"cell": {"a": 6.232, "b": 16.166, "c": 7.373}, "sites": [["La", "8f", 0, 0.1028, 0.4219], ["Rh", "8e", 0.25, 0.4266, 0.25], ["Rh", "8f", 0, 0.1723, 0.0147], ["Sb", "4a", 0, 0, 0], ["Sb", "8e", 0.25, 0.2611, 0.25]], "relaxed_in": "r²SCAN", "before_relaxation": {"source": "a calculated one from the Alexandria database", "space_group": "Cmce", "cell": {"a": 6.242, "b": 16.255, "c": 7.421}, "sites": [["La", "8f", 0, 0.1026, 0.4185], ["Rh", "8e", 0.25, 0.4277, 0.25], ["Rh", "8f", 0, 0.1714, 0.016], ["Sb", "4a", 0, 0, 0], ["Sb", "8e", 0.25, 0.2617, 0.25]]}}, "notes_on_the_results": {"notes": ["The relaxed crystal is itself among the listed phases, one from Alexandria.", "No lower state came from starting with parallel or opposed spins."]}, "run_times": {"relaxation_and_ground_state": ["The learned potential PET-MAD, first guess at the structure, which DFT may not use (18 atoms): 8 s on 4 vCPUs (AMD EPYC).", "r²SCAN single point, 2 runs (18 atoms): 16 s (96 k-points, light settings) and 76 s (36 k-points, spin-polarised) on 4 vCPUs (Intel Xeon).", "r²SCAN single point, 10 runs (18 atoms): from 14 s (240 k-points) to 49 s (96 k-points, spin-polarised, light settings) on 16 vCPUs (Intel Xeon), summing to 4.2 min.", "r²SCAN relaxation (18 atoms, 120 k-points, 6 steps): 28 s on 16 vCPUs (Intel Xeon).", "r²SCAN single point with band energies (18 atoms, 120 k-points, bands at 116 k-points): 24 s on 16 vCPUs (Intel Xeon).", "r²SCAN single point with density of states (18 atoms, 48 k-points, 384-point k-mesh for the density of states): 17 s on 16 vCPUs (Intel Xeon).", "r²SCAN+SOC single point with density of states (18 atoms, 48 k-points, 384-point k-mesh for the density of states): 1.9 min on 16 vCPUs (Intel Xeon).", "Together these used 2.0 vCPU-hours."]}}